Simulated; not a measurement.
{"formula": "La4Pt2Au3", "space_group": "P-3m1", "property": "optical response and colour of a metal", "method": {"name": "r²SCAN", "program": "dft", "known_error": "In our tests on 21 metals, its reflectance near 633 nm missed the measured one by 4 percentage points in the median, but by 19 to 28 in copper, TiN and AuAl₂, and in an earlier test by 38 in VN."}, "notes": ["The spectrum is that of independent particles, without local fields or spin–orbit coupling. The free electrons' damping isn't calculated, but taken as 0.1 eV. The transitions between bands are smeared by 0.1 eV, and their lifetimes, which would smooth peaks and dips, are left out.", "A reflectance is a flat surface's at normal incidence, and the colour is that of its mirror reflection in daylight. They and ε are means over polarisations. The film is free-standing and has that mean ε, and the sunlight is AM1.5G. The sphere is far smaller than the wavelength, and a value for a range is a mean over photon energy.", "r²SCAN puts the filled d bands of Au too high, so any transitions from them begin too low, in a true metal by some tenths of an eV. r²SCAN misplaces the f levels of La, so the transitions from or to them are unreliable.", "The lowest plasmon is taken as the first energy at which ε₁ rises through zero with an ε₂ under 2, or under 5 if that zero is sharp. The strongest peak of energy loss can lie far higher. Over 8 eV ε₁ often grazes zero, so the plasmon can be many eV wide, and another zero could have counted. Its energy hasn't been tested against measurement."], "structure": {"cell": {"a": 4.951, "c": 10.48}, "sites": [["La", "2c", 0, 0, 0.3391], ["La", "2d", "1/3", "2/3", 0.117], ["Pt", "2d", "1/3", "2/3", 0.8056], ["Au", "1a", 0, 0, 0], ["Au", "2d", "1/3", "2/3", 0.5065]], "relaxed_in": "r²SCAN", "starting_structure": "a calculated one from the Alexandria database"}, "values": {"unscreened_plasma_energy_of_free_electrons_eV": 3.56, "least_unscreened_plasma_energy_over_polarisations_eV": 2.72, "polarisation_of_plasmon_and_onset": "across c", "lowest_plasmon_eV": 11.44, "interband_onset_eV": null, "reflectance_percent": {"450 nm": 41, "550 nm": 48, "633 nm": 56, "650 nm": 59}, "permittivity_at_633_nm": {"ε1": -5.2, "ε2": 12}, "interband_ε2": {"0.5 eV": 77, "0.75 eV": 52, "1 eV": 40, "1.25 eV": 28, "1.5 eV": 21, "2 eV": 11, "3 eV": 8.8, "5 eV": 9.0}, "plasmonic_quality_−ε1/ε2_at_633_nm": 0.45, "colour_CIELAB": {"L*": 75, "a*": 3, "b*": 8, "C*": 8}, "sunlight_absorbed_by_an_opaque_piece_percent": 40, "daylight_through_a_10_nm_film_percent": 37, "width_of_hyperbolic_range_eV": 0.0, "absorption_of_a_small_sphere_in_water_um2_per_um3": {"400 to 700 nm": 23, "700 to 1350 nm": 5.3}, "mean_interband_ε2_from_800_to_2500_nm": 40}, "ground_state": {"method": "r²SCAN", "program": "dft", "energy_above_hull_meV_per_atom": 106, "magnetic_order": "none"}, "notes_on_the_results": {"notes": ["The free electrons' plasma energy is 3.56 eV (3.9 across c and 2.7 along c). The plasmon is given for light polarised across c, where the crystal conducts best. That polarisation's ε₁ first rises through zero at 2.78 eV, but with an ε₂ of 7.8 that is too damped to count as a plasmon. The lowest zero that is sharp, or has little loss, is the plasmon at 11.44 eV.", "Up to 8 eV, the mean ε₂ of the transitions between bands has a local peak of 10 at 4.1 eV. For light polarised across c, the ε₂ of the transitions between bands is already over 1 at 0.3 eV, the lowest energy that is looked at, so no onset is given. A clear window, in which it stays under 1 just above the plasmon, is looked for only where the plasmon lies under 5 eV.", "The absorption of a small sphere of it in water has no strong, clear peak between 0.5 and 5 eV, but rises to 54 μm² per μm³ by 5 eV. The sphere's plasmon needs ε₁ near −3.5 and a small ε₂.", "From 3.14 eV to 4.97 eV, ε₁ is negative for one polarisation and positive for another, and that is the widest of several such stretches. But to count as hyperbolic it has to be larger in size than ε₂ in both, and no such range is 0.05 eV wide. Within that stretch it comes nearest at 3.40 eV, where ε is 2.8 + 8.3i across c and −2.6 + 10i along c."]}, "run_times": {"this_property": ["r²SCAN single point with independent-particle optics (9 atoms, 375 k-points, 190 bands, k·p interpolation between the k-points): 3.9 min on 4 vCPUs (Intel Xeon)."]}}